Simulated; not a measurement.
{"formula": "BaSi2", "space_group": "Pnma", "property": "effective masses", "method": {"name": "r²SCAN without spin–orbit coupling or phonons, as the bare bands' conductivity masses, averaged over each edge's carriers at 300 K", "program": "The DFT code and BoltzTraP2 26.3.1", "known_error": "In our tests against HSE06 with spin–orbit coupling, r²SCAN's mean masses were 8% off for the electrons of 12 semiconductors and 13% off for the holes of nine, which were mostly too light."}, "notes": ["A carrier's mass is the harmonic mean over directions.", "The distance to the next band is the least at one k-point, among the states within 0.1 eV of the edge.", "Coordinates of k are in the reciprocal axes of the conventional cell."], "values": {"electron_mass_mₑ": 0.61, "electron_masses_by_direction_mₑ": {"along c": 0.47, "along b": 0.54, "along a": 1.1}, "electron_density_of_states_mass_mₑ": 1.2, "effective_density_of_conduction_states_at_300_K_per_cm3": 3.1e+19, "conduction_bottom_at": "zone-boundary point k = (0, 0.5, 0.5)", "distance_to_the_next_conduction_band_eV": 0.0, "hole_mass_mₑ": 0.67, "hole_masses_by_direction_mₑ": {"along a": 0.43, "along c": 0.92, "along b": 0.94}, "hole_density_of_states_mass_mₑ": 1.0, "effective_density_of_valence_states_at_300_K_per_cm3": 2.6e+19, "valence_top_at": "near k = (0, 0.31, 0)", "distance_to_the_next_valence_band_eV": 0.07}, "structure": {"cell": {"a": 9.019, "b": 6.762, "c": 11.605}, "sites": [["Ba", "4c", 0.0142, 0.25, 0.1923], ["Ba", "4c", 0.3418, 0.25, 0.9047], ["Si", "4c", 0.1981, 0.25, 0.4667], ["Si", "4c", 0.4142, 0.25, 0.5897], ["Si", "8d", 0.1948, 0.0733, 0.6445]], "relaxed_in": "r²SCAN", "starting_structure": "a calculated one from the Materials Project"}, "ground_state": {"method": "r²SCAN", "program": "dft", "energy_above_hull_meV_per_atom": 0, "magnetic_order": "none"}, "notes_on_the_results": {"notes": ["Two bands meet at the conduction bottom.", "The remaining notes are on the crystal's structure and ground state.", "At its size, the gap in r²SCAN is typically 20 to 40% too narrow, by our tests, and can be under half the real one."]}, "run_times": {"this_property": ["r²SCAN single point with band energies, 6 runs (24 atoms, 18 k-points): from 12 s (bands at 20 k-points) to 48 s (bands at 320 k-points) on 16 vCPUs (AMD EPYC), summing to 3.5 min.", "BoltzTraP2, band interpolation and Boltzmann transport (24 atoms, 10 bands, 614 irreducible k-points): 10 s on 4 vCPUs (AMD EPYC).", "Together these used 57 vCPU-minutes."]}}